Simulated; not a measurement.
{"formula": "CaZnHf2N4", "space_group": "Cmcm", "property": "elastic stiffness", "method": {"name": "r²SCAN, from the stresses under strains of about 1% with the atoms relaxed, at 0 K", "program": "dft", "known_error": "In our tests of r²SCAN on semiconductors and insulators without moments, the bulk modulus was typically 6% from the measured one (167 crystals), and the shear modulus 4%, mostly too high (57)."}, "notes": ["The constants are the independent ones, in Voigt's notation, with x along a and y in the plane of a and b.", "The first three moduli are a polycrystal's, as Hill's means of Reuss's and Voigt's bounds, and they give the sound speeds and the Debye temperature. The hydrostatic bulk modulus is a single crystal's, in the limit of zero pressure. The minimum conductivity is Cahill's estimate of what vibrations alone would carry in the same solid fully disordered, at high temperature, and isn't the crystal's.", "An elastically stable crystal can still have unstable vibrations.", "The values leave out spin–orbit coupling."], "values": {"bulk_modulus_GPa": 171, "shear_modulus_GPa": 111, "young_modulus_GPa": 273, "poisson_ratio": 0.23, "elastically_stable": true, "elastic_constants_GPa": {"C11": 419, "C12": 70.2, "C13": 75.1, "C22": 351, "C23": 84.5, "C33": 319, "C44": 91.8, "C55": 105, "C66": 84.7}, "density_g_per_cm3": 8.61, "hydrostatic_bulk_modulus_GPa": 171, "bulk_modulus_bounds_GPa": [171, 172], "shear_modulus_bounds_GPa": [108, 114], "universal_anisotropy_index": 0.29, "bulk_over_shear_modulus": 1.55, "young_moduli_along_x_y_z_GPa": [393, 322, 291], "linear_compressibilities_along_x_y_z_per_TPa": [1.66, 1.98, 2.22], "longitudinal_sound_speed_km_per_s": 6.08, "transverse_sound_speed_km_per_s": 3.58, "mean_sound_speed_km_per_s": 3.97, "debye_temperature_K": 509, "minimum_lattice_thermal_conductivity_W_per_m_K": 1.4}, "structure": {"cell": {"a": 3.261, "b": 10.864, "c": 11.288}, "sites": [["Ca", "4c", 0, 0.1016, 0.25], ["Zn", "4c", 0, 0.8375, 0.25], ["Hf", "8f", 0, 0.3669, 0.0507], ["N", "4a", 0, 0, 0], ["N", "4c", 0, 0.4402, 0.25], ["N", "8f", 0, 0.2608, 0.6049]], "relaxed_in": "r²SCAN", "starting_structure": "a calculated one from the Alexandria database"}, "ground_state": {"method": "r²SCAN", "program": "dft", "energy_above_hull_meV_per_atom": 57, "magnetic_order": "none"}, "notes_on_the_results": {"notes": ["The remaining notes are on the crystal's structure and ground state.", "At its size, the gap in r²SCAN is typically 20 to 40% too narrow, by our tests, and can be under half the real one."]}, "run_times": {"this_property": ["r²SCAN relaxation in a fixed cell for the elastic constants, 7 runs (16 atoms, 324 k-points): from 16 s (2 steps) to 39 s (5 steps) on 16 vCPUs (AMD EPYC), summing to 3.8 min."]}}